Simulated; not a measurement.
{"formula": "HoMnSi", "space_group": "Pnma", "property": "plasma frequency and Fermi velocity", "method": {"name": "r²SCAN", "program": "Our DFT code and BoltzTraP2 26.3.1", "known_error": "In our tests on 28 metals, its plasma frequencies missed the measured ones by 13% in the median and were mostly too high, most of all in the magnets Fe and FeSn, at 1.7 and 2.6 times the measured."}, "notes": ["BoltzTraP2 interpolated the bands from 1078 irreducible k-points. The sums over the Fermi surface are at 300 K, without spin–orbit coupling. The plasma frequency is Drude's, unscreened. All electrons are taken to have one mean free path λ, which isn't calculated. Correlations that make electrons heavier are left out.", "These are the figures of the magnetic order that is given, and can change much with that order.", "The remaining notes are on the crystal's structure and ground state.", "Ho is calculated as trivalent, with its 4f electrons held in the core, so their moment and levels are left out. Its PAW file is pslibrary's, regenerated with an added f projector that was set by agreement with VASP.", "r²SCAN can give a metal moments that are too large, or that the real one lacks, and can choose the wrong order.", "r²SCAN's large moments on Mn made several metals' volumes over 5% too large in our tests."], "caution": "The crystal's structure or ground state is in some doubt; see the notes after the results.", "values": {"plasma_frequency_eV": 1.95, "rms_fermi_velocity_1e5_m_per_s": 1.84, "resistivity_times_mean_free_path_1e-16_ohm_m2": 25.9, "lowest_plasma_frequency_eV": 1.71, "highest_plasma_frequency_eV": 2.24, "resistivity_times_mean_free_path_along_best_axis_1e-16_ohm_m2": 19.8, "resistivity_times_mean_free_path_along_worst_axis_1e-16_ohm_m2": 30.9}, "structure": {"cell": {"a": 6.927, "b": 4.102, "c": 7.91}, "sites": [["Ho", "4c", 0.0179, 0.25, 0.1842], ["Mn", "4c", 0.1455, 0.25, 0.5628], ["Si", "4c", 0.2786, 0.25, 0.8857]], "relaxed_in": "r²SCAN", "starting_structure": "a calculated one from the Materials Project"}, "ground_state": {"method": "r²SCAN", "program": "our DFT code", "energy_above_hull_meV_per_atom": 0, "magnetic_order_without_4f_moments": "antiferromagnetic"}, "notes_on_the_results": {"notes": ["The plasma frequency is 2.24 eV along c, 1.85 along a and 1.71 along b, with a root mean square of 1.95. On their own k-mesh, these sums have 0.80 states per eV and atom at the Fermi level.", "The resistivity times λ is 19.8 × 10⁻¹⁶ Ω m² along c, 30.2 along b and 30.9 along a, with a harmonic mean of 25.9.", "The remaining notes are on the crystal's structure and ground state.", "Learned potentials relaxed some other structures of this formula and put them higher, and DFT didn't calculate them, so one may still be lower."]}, "run_times": {"this_property": ["Our DFT code, r²SCAN single point with band energies, 8 runs (12 atoms, 400 k-points, spin-polarised): from 55 s (bands at 164 k-points) to 88 s (bands at 320 k-points) on 16 vCPUs, summing to 9.9 min.", "BoltzTraP2, band interpolation and Boltzmann transport, 4 runs (12 atoms): from 3 s (12 bands, 69 irreducible k-points) to 10 s (16 bands, 1,078 irreducible k-points) on 4 vCPUs (AMD EPYC), summing to 22 s.", "Together these used 2.7 vCPU-hours."]}}